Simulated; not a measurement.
{"formula": "La2Ni2Al", "space_group": "C2/c", "property": "surface energy and work function", "of": {"face": "(0 0 1)", "termination": "half a plane of Ni, with La at 1.14 Å beneath it as cut"}, "method": {"name": "r²SCAN on a slab", "program": "dft", "known_error": "In our r²SCAN tests, work functions were 0.2 eV too low on average and up to 0.7 (37 faces of 16 crystals), and five elements' mean surface energies within 21% of measurement; compounds' are untested."}, "notes": ["The slab has no spin, so any moment that Ni would take up at the face is left out.", "The surface stress is rough: in our test on one face of a metal, it went from 0.8 to 1.9 N/m with the mesh and the thickness.", "The cut leaves half of one plane on each side, and a face that ends in a whole plane can have very different values.", "The slab is bare and stoichiometric. A learned potential (PET-OMat) chose its cut and starting positions, from which r²SCAN relaxed it. A reconstruction may have been missed, and no other thickness was tried."], "structure": {"cell": {"a": 9.613, "b": 5.607, "c": 7.998, "beta": 104.87}, "sites": [["La", "8f", 0.1469, 0.1539, 0.1475], ["Ni", "8f", 0.1312, 0.3668, 0.5027], ["Al", "4e", 0, 0.636, 0.25]], "relaxed_in": "r²SCAN", "starting_structure": "a calculated one from the Alexandria database", "slab": {"atoms": 40, "thickness_A": 15.5, "surface_cell": {"a": 5.56, "b": 9.69, "gamma": 89.5}}}, "values": {"surface_energy_J_per_m2": 1.15, "work_function_eV": 3.2, "tensile_surface_stress_averaged_over_directions_N_per_m": 0.8, "outer_atoms_move_out_from_slab_middle_A": {"Ni": -0.46}}, "ground_state": {"method": "r²SCAN", "program": "dft", "energy_above_hull_meV_per_atom": 15, "magnetic_order": "none"}, "notes_on_the_results": {"notes": ["The cut breaks 22.3 La–Ni (2.89 to 3.15 Å), 7.4 La–Al (3.34 Å), 7.4 La–La (3.61 to 3.62 Å) and 7.4 Ni–Al (2.58 to 2.60 Å) bonds per nm², for the two new faces together.", "Another cut of this face gives 1.24 J/m², as the mean of its two sides.", "Another cut of this face gives 1.17 J/m²."]}, "run_times": {"this_property": ["The learned potential PET-OMat, first guess at the structure, which DFT may not use (10 atoms): 10 s on 4 vCPUs (AMD EPYC).", "The learned potential PET-OMat, screening and relaxations of candidate slabs, 3 runs (at most 112 atoms): from 38 s (1 face) to 3.8 min (15 faces) on 16 vCPUs (Intel Xeon), summing to 5.3 min.", "r²SCAN relaxation in a fixed cell, 6 runs (cell with vacuum): from 35 s (30 atoms, 35 k-points, 5 steps) to 4.3 min (40 atoms, 28 k-points, 6 steps) on 16 vCPUs, summing to 10 min.", "r²SCAN single point, 11 runs: from 16 s (10 atoms, 900 k-points) to 3.1 min (20 atoms, 540 k-points) on 16 vCPUs, summing to 14 min.", "Together these used 7.9 vCPU-hours.", "These runs were for 6 cuts of its faces together."]}}